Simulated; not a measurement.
{"formula": "Ni4AuIn", "space_group": "F-43m", "property": "magnetic ground state among collinear orders", "method": {"name": "r²SCAN", "program": "dft", "known_error": "On metals of V to Ni other than oxides and halides in our tests, it told rightly whether a magnet has a net moment or is an antiferromagnet in 82 of 96, made strong magnets' net moments 14% too large on average, and gave moments to 13 of 22 that have no magnetic order. Its competing phases and elements may have used any of our builds. Put on one zero, their energies agreed within 0.13 meV per atom in nine of ten, but about one magnetic run in fifty ended in another state."}, "notes": ["The moments are spins alone, and a site's is that within a sphere whose radius is about 0.4 of its atom's shortest bond.", "The values with spin–orbit coupling rest on a further run, with no atom moved and the spins started along c. All the others leave it out.", "Moments that are too large can reverse the polarisation's sign, as they do in iron.", "In our tests r²SCAN made most magnetic metals' net moments too large, a few by over half. A weak moment can be several times too large, and even a large one may not be real."], "caution": "Some of these results are doubtful; see the notes after them.", "structure": {"cell": {"a": 6.797}, "sites": [["Ni", "16e", 0.6252, 0.6252, 0.6252], ["Au", "4a", 0, 0, 0], ["In", "4c", 0.25, 0.25, 0.25]], "relaxed_in": "r²SCAN", "starting_structure": "a calculated one from the Alexandria database"}, "values": {"magnetic_order": "ferromagnetic", "kind_of_order_is_decided_in_this_method": true, "net_moment_μB_per_formula_unit": 1.58, "magnetisation_T": 0.23, "site_moments_μB": {"Ni": 0.43}, "spin_polarisation_at_fermi_level_percent": -45, "with_spin_orbit": {"sizes_of_spin_moments_μB": {"Ni": 0.5}, "net_spin_moment_μB_per_formula_unit": 1.88}, "without_it_on_the_same_k_points": {"sizes_of_spin_moments_μB": {"Ni": 0.5}, "net_spin_moment_μB_per_formula_unit": 1.9}, "list_of_orders": [{"order": "parallel spins", "energy_meV_per_magnetic_atom": 0}, {"order": "no moments", "energy_meV_per_magnetic_atom": 6.4}]}, "ground_state": {"method": "r²SCAN", "program": "dft", "energy_above_hull_meV_per_atom": 112}, "notes_on_the_results": {"notes": ["By their coarse meshes of k-points, the list's energies can be several meV off.", "The polarisation is averaged over about 0.1 eV, and is negative since it favours the minority spin.", "DFT often gives a metal weak moments that the real one lacks, so this one's may not be real.", "This is the lowest state found from eight collinear starts. The list's distances and energies, per Ni, are from rougher runs with fewer k-points, on the structure relaxed from parallel spins. With the two compared states relaxed and with the full k-points, the best other state lies 9.1 meV per Ni higher."]}}